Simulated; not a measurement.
{"formula": "SbAsO3", "space_group": "P2_1/c", "property": "point defect", "of": {"defect": "Ge on As's site"}, "method": {"name": "r²SCAN+rVV10 supercell at one k-point, searched from several starting structures in PBEsol, corrected for its size, and set against HSE06's band edges", "program": "VASP 6.6.1, with our DFT code for the band edges and the permittivity, and pydefect 0.10.1 for the correction", "known_error": "Twenty donors' levels were 0.15 eV from measured ones on average, but the seven deeper than 0.1 eV were 0.4 off and the worst 1.4; formation energies were 0.5 eV off for Schottky and Frenkel pairs, nearly all in halides, and a like calculation of neutral oxygen vacancies was 0.8 eV off."}, "notes": ["Charges from +1 to −1 were calculated, in a supercell of 80 atoms whose images lie 10.2 Å apart. There, at one mean-value k-point, away from Γ, VASP relaxed nine defect structures with PBEsol, and then, with r²SCAN+rVV10, the best at each charge that the defect held. A relaxation stops, often at its first step in the second functional, once it is predicted to gain under 4 meV more in the first or 8 meV in the second, and that gain is counted. One that runs out of steps may have up to 50 meV left. The size correction (after Kumagai and Oba) uses a static permittivity of 7.3 to 11.3 by axis.", "The remaining notes are on the crystal's structure and ground state.", "The gap in r²SCAN+rVV10 is typically 20 to 30% too narrow, by our tests."], "caution": "Some of these results are doubtful; see the notes after them.", "values": {"host_band_gap_eV": 4.5, "stable_charges": [1, -1], "further_charges_may_be_stable": true, "transition_levels": [{"charges": "+1/-1", "above_valence_band_eV": 1.8, "below_conduction_band_eV": 2.69}], "formation_energy_with_fermi_level_at_valence_band_top_eV": {"+1": 0.15, "0": 1.98, "-1": 3.76}, "formation_energy_with_fermi_level_in_mid_gap_eV": 1.51, "growth_for_these_energies": {"favours_the_defect": "most", "chemical_potentials_from_elements_at_0_K_eV": {"Ge": -1.27, "As": 0.0}, "in_equilibrium_with": ["elemental As", "solid GeO₂ from the Materials Project", "solid Sb₂O₃ from the Materials Project"]}, "capture_of_a_carrier": {"charge_before": 0, "captures": "electron", "zero_phonon_line_eV": 2.72, "relaxation_energy_eV": 0.86, "mean_phonon_energy_meV": 64, "huang_rhys_factor": 13.6, "classical_barrier_to_nonradiative_capture_eV": 1.0, "emission_peak_if_radiative_eV": 1.86, "emission_width_at_300_K_eV": 0.6}}, "structure": {"cell": {"a": 4.553, "b": 13, "c": 6.735, "beta": 127.26}, "sites": [["Sb", "4e", 0.1846, 0.1444, 0.1772], ["As", "4e", 0.2801, 0.094, 0.7442], ["O", "4e", 0.0162, 0.5935, 0.6658], ["O", "4e", 0.1369, 0.2102, 0.5687], ["O", "4e", 0.3452, 0.6396, 0.4526]], "relaxed_in": "r²SCAN+rVV10", "starting_structure": "a measured one from the Crystallography Open Database"}, "ground_state": {"method": "r²SCAN+rVV10", "program": "our DFT code", "energy_above_hull_meV_per_atom": 0, "magnetic_order": "none"}, "notes_on_the_results": {"notes": ["Aligned by the mean electrostatic potential, HSE06's valence-band top lies 0.44 eV below r²SCAN+rVV10's, and its conduction-band bottom 0.31 eV above r²SCAN+rVV10's, whose gap is 3.76 eV with the supercell's settings. These values leave out spin–orbit coupling, which narrows the ground state's gap by 0.03 eV. Unless it is said below, a deep level stays put while those edges move, so its depth changes by that edge's shift.", "The level (+1/−1) takes more than one electron at once, but there the charge 0 lies 0.03 eV higher, so near that a negative U isn't shown.", "At a charge of −1, it has 3 O at 1.90 Å, where As had 3 O at 1.79 Å. At a charge of +1, it has 4 O at 1.74 to 1.87 Å, where As had 3 O at 1.79 Å, and lies 1.4 Å off the site, and one Sb atom has moved 0.8 Å off its site.", "At a charge of 0 the defect can capture an electron from the conduction-band bottom, which frees 2.72 eV. The atoms then move, by 3.6 amu^½ Å in mass-weighted distance, and give 0.86 eV to phonons, so the emission peaks at 1.86 eV. Of that relaxation, 0.21 eV is the correction for the cell's size, mostly for the ions' polarisation beyond it. The motion and its forces are only those within the cell. By the forces that set off that motion, the phonons' mean energy is 64 meV, and so the Huang–Rhys factor is 14. That makes the band 0.55 eV wide at half its height in the cold, and 0.60 eV at 300 K. The two states' parabolas cross 1.0 eV up, which is the classical barrier to capture without light. Any error in HSE06's gap passes into these energies. This capture is at the level (0/−1), 1.78 eV above the valence-band top and 2.72 eV below the conduction-band bottom. That isn't among the levels above, since the state at a charge of 0 misses being stable by 0.03 eV where it comes nearest. In that state, with one unpaired electron and 45% of the atoms' spin on one Ge, it has 3 O at 1.81 Å, where As had 3 O at 1.79 Å. Stiff modes rule the phonons' mean energy, so the Huang–Rhys factor is a lower bound. The electron is taken from its band's edge, though by this method it first traps itself in this crystal, by 0.26 eV, which would lower the zero-phonon line by as much. In our tests in GaN, this method's emission peaks were 0.15 to 0.9 eV too low.", "O₂ is taken as no richer than at 1000 K and 1 bar, and all else is at 0 K. With the Fermi level less than 0.74 eV below the conduction-band bottom its energy is below zero, so it would form until it had pushed the Fermi level back.", "Only the nearest neighbours are listed, so longer bonds may be left out. HSE06 often makes so wide a gap too narrow, by a few tenths of an eV or, in the widest, by over 2 eV, so levels may lie further from one edge or both than is given, and one just inside the true gap may be missed. The edges' error also passes into the formation energies of charged states, and of those with a shallow or localised carrier."]}, "run_times": {"this_property": ["Our DFT code, r²SCAN single point (20 atoms, 30 k-points): 13 s on 4 vCPUs (AMD EPYC).", "Our DFT code, r²SCAN single point (20 atoms, 112 k-points): 9 s on 16 vCPUs (AMD EPYC).", "Our DFT code, r²SCAN single point with band energies, 2 runs (20 atoms, 30 k-points): 9 s (bands at 48 k-points) and 10 s (bands at 83 k-points) on 16 vCPUs (AMD EPYC).", "Our DFT code, r²SCAN single point with band energies, 2 runs (20 atoms): 17 s (30 k-points, bands at 20 k-points) and 18 s (72 k-points, bands at 4 k-points) on 4 vCPUs (AMD EPYC).", "Our DFT code, HSE06 single point with band energies (20 atoms, 16 k-points, bands at 3 k-points): 73 s on 16 vCPUs (AMD EPYC).", "Our DFT code, r²SCAN DFPT Γ-point phonons, permittivity and Born charges with their ground state (20 atoms, 30 k-points, further k-points of its own for the field's response): 62 s on 16 vCPUs (AMD EPYC).", "pydefect, finite-size charge corrections, 10 runs: 2 to 3 s each on 4 vCPUs (AMD EPYC), summing to 22 s.", "Its runs, timed or not, include those on the perfect crystal, and any on an element, but not those behind its hull of competing phases."]}}